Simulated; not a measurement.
{"formula": "MnRh2Al8", "space_group": "Immm", "property": "relaxed structure and formation energy", "method": {"name": "r²SCAN", "program": "dft", "known_error": "On magnetic metals in our tests, it missed measured formation enthalpies by 0.08 eV per atom and volumes by 2% on average. Its competing phases and elements may have used any of our builds. Put on one zero, their energies agreed within 0.13 meV per atom in nine of ten, but about one magnetic run in fifty ended in another state."}, "notes": ["A learned potential took the relaxation's first steps, and DFT finished it. No distortion of lower symmetry was looked for, except any that an order of spins or orbitals brings, so the crystal may be unstable against one.", "The hull is built from a list of measured and predicted phases of these elements, in the same method. Most of those were relaxed by a learned potential and then loosely by DFT, which in a few left the potential's cell as it was.", "In our tests the cohesive energies of 22 transition metals missed by 0.4 eV per atom on average, and a compound carries its elements' errors in proportion.", "The states at the Fermi level are averaged over about 0.1 eV.", "A label such as Al1 counts that element's sites, in the structure's order.", "The formation energy is relative to antiferromagnetic δ-Mn (lower in r²SCAN than its usual form), fcc Rh and fcc Al.", "Our list of phases has no other structure of this formula, so none was compared.", "r²SCAN can give a metal moments that are too large, or that the real one lacks, and can choose the wrong order."], "structure": {"cell": {"a": 3.956, "b": 7.33, "c": 11.187}, "sites": [["Mn", "2a", 0, 0, 0], ["Rh", "4i", 0, 0, 0.3031], ["Al", "4h", 0, 0.1907, 0.5], ["Al", "4j", 0.5, 0, 0.148], ["Al", "8l", 0, 0.2755, 0.1586]], "relaxed_in": "r²SCAN", "before_relaxation": {"source": "a calculated one from the Alexandria database", "space_group": "Immm", "cell": {"a": 3.974, "b": 7.404, "c": 11.189}, "sites": [["Mn", "2a", 0, 0, 0], ["Rh", "4i", 0, 0, 0.303], ["Al", "4h", 0, 0.1903, 0.5], ["Al", "4j", 0.5, 0, 0.1463], ["Al", "8l", 0, 0.2748, 0.158]]}}, "values": {"formation_energy_eV_per_atom": -0.564, "energy_above_hull_meV_per_atom": 25, "cohesive_energy_eV_per_atom": 4.46, "band_gap_eV": 0.0, "states_at_fermi_level_per_eV_per_atom": 0.2, "unenhanced_sommerfeld_coefficient_mJ_per_K2_per_mol_of_atoms": 0.48, "density_g_per_cm3": 4.88, "volume_Å3_per_atom": 14.75, "magnetic_order": "antiferromagnetic", "kind_of_order_is_decided_in_this_method": true, "net_moment_μB_per_formula_unit": 0.0, "dimensions_of_bonding": 3, "is_polar": false, "nearest_neighbours_Å": {"Mn–Al": 2.58, "Rh–Al": 2.59}, "neighbours": {"Mn": "12 Al (4 at 2.58, 4 at 2.69 and 4 at 3.01 Å)", "Rh": "10 Al (2 at 2.59, 6 at 2.61 and 2 at 2.63 Å)", "Al1": "2 Rh at 2.61 Å, 7 Al (4 at 2.67, 1 at 2.80 and 2 at 2.81 Å) and 2 Mn at 3.01 Å", "Al2": "2 Mn at 2.58 Å, 2 Rh at 2.63 Å and 8 Al (2 at 2.72, 2 at 2.81 and 4 at 2.83 Å) [cuboctahedron]", "Al3": "3 Rh (1 at 2.59 and 2 at 2.61 Å), 8 Al (7 at 2.67 to 2.87 and 1 at 3.29 Å) and 1 Mn at 2.69 Å"}, "shortest_distances_of_other_pairs_Å": {"Mn–Rh": 3.39, "Mn–Mn": 3.96, "Rh–Rh": 3.96}, "lowest_mixture_of_other_formulas": [{"formula": "Rh2Al5", "space_group": "P6_3/mmc", "share_of_atoms": 0.636, "formation_energy_eV_per_atom": -0.797, "structure_is_from": "the Materials Project"}, {"formula": "Mn3Al10", "space_group": "P6_3/mmc", "share_of_atoms": 0.315, "formation_energy_eV_per_atom": -0.214, "structure_is_from": "the Materials Project"}, {"formula": "Mn3Al5", "space_group": "I4/mmm", "share_of_atoms": 0.049, "formation_energy_eV_per_atom": -0.283, "structure_is_from": "Alexandria"}], "energy_above_that_mixture_meV_per_atom": 25}, "run_times": {"relaxation_and_ground_state": ["The learned potential PET-OMat, first guess at the structure, which DFT may not use (11 atoms): 10 s on 4 vCPUs (AMD EPYC).", "r²SCAN single point, 5 runs (11 atoms): from 8 s (288 k-points, light settings) to 18 s (288 k-points, spin-polarised, light settings) on 4 vCPUs (AMD EPYC), summing to 62 s.", "r²SCAN single point, 13 runs (spin-polarised): from 7 s (11 atoms, 320 k-points, light settings) to 21 s (22 atoms, 320 k-points) on 16 vCPUs (AMD EPYC), summing to 2.5 min.", "r²SCAN relaxation (11 atoms, 288 k-points, spin-polarised, 7 steps): 12 s on 16 vCPUs (AMD EPYC).", "r²SCAN single point with band energies (22 atoms, 320 k-points, bands at 232 k-points, spin-polarised): 48 s on 16 vCPUs (AMD EPYC).", "Together these used 60 vCPU-minutes."]}}